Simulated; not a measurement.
{"series": "Ions by the loss of Br from SbHₙBr, in the gas", "what_changes": "the number of H ligands, n", "about": "These values are gathered from the members' own records, and the series may have further members that aren't given here. A pair of members is compared in the methods that have both. The methods disagree on it if two put it in opposite orders, each by more than any stated margin, and it's otherwise too close to tell if one is within that margin. Signs are counted likewise. A percentage is null where the mean size is within the margin. Agreement between methods doesn't show that they're right.", "quantities": [{"quantity": "the threshold at 0 K of dissociative attachment, with the electron on what is lost, in eV", "methods_and_checks": ["A threshold is the least energy that an electron has to bring for the parts at rest, with no barrier or resonance calculated, and a negative one means that the step gives out energy. Single points in PySCF, in a triple-zeta basis with diffuse functions (quadruple zeta for CCSD(T)), on ωB97X-D3(BJ) structures, with a shared spin–orbit shift and, unless the value is vertical, zero-point energy. A member may never have been made. Each ion has the lowest form that any start reached. Other isomers weren't searched for, and may lie lower. Thresholds of attachment aren't checked against measurements."], "members": [{"member": "e⁻ + SbBr → Sb + Br⁻", "ωB97M-V": -0.65, "PBE0-D3(BJ)": -0.55, "r²SCAN-D4": -0.57, "B2GP-PLYP-D3(BJ)": -0.62, "CCSD(T)": -0.79}, {"member": "e⁻ + SbHBr → SbH + Br⁻", "ωB97M-V": -0.66, "PBE0-D3(BJ)": -0.57, "r²SCAN-D4": -0.63, "B2GP-PLYP-D3(BJ)": -0.62, "CCSD(T)": -0.73}, {"member": "e⁻ + SbH2Br → SbH2 + Br⁻", "ωB97M-V": -0.64, "PBE0-D3(BJ)": -0.55, "r²SCAN-D4": -0.62, "B2GP-PLYP-D3(BJ)": -0.57, "CCSD(T)": -0.63}], "agreement": {"margin": 0.05, "all methods": {"on_each_member's_sign": {"agree": 3, "disagree": 0}, "on_each_pair's_order": {"agree": 0, "disagree": 1, "too_close_to_tell": 2}}, "PBE0-D3(BJ) against ωB97M-V": {"on_each_member's_sign": {"agree": 3, "disagree": 0}, "on_each_pair's_order": {"agree": 0, "disagree": 0, "too_close_to_tell": 3}, "mean_difference": 0.0933, "mean_absolute_difference_as_percent_of_the_mean_size": 14.4, "mean_absolute_difference_in_changes_between_members_as_percent_of_their_mean_size": null}, "r²SCAN-D4 against ωB97M-V": {"on_each_member's_sign": {"agree": 3, "disagree": 0}, "on_each_pair's_order": {"agree": 0, "disagree": 0, "too_close_to_tell": 3}, "mean_difference": 0.0433, "mean_absolute_difference_as_percent_of_the_mean_size": 6.7, "mean_absolute_difference_in_changes_between_members_as_percent_of_their_mean_size": null}, "B2GP-PLYP-D3(BJ) against ωB97M-V": {"on_each_member's_sign": {"agree": 3, "disagree": 0}, "on_each_pair's_order": {"agree": 0, "disagree": 0, "too_close_to_tell": 3}, "mean_difference": 0.0467, "mean_absolute_difference_as_percent_of_the_mean_size": 7.2, "mean_absolute_difference_in_changes_between_members_as_percent_of_their_mean_size": null}, "CCSD(T) against ωB97M-V": {"on_each_member's_sign": {"agree": 3, "disagree": 0}, "on_each_pair's_order": {"agree": 0, "disagree": 0, "too_close_to_tell": 3}, "mean_difference": -0.0667, "mean_absolute_difference_as_percent_of_the_mean_size": 11.3, "mean_absolute_difference_in_changes_between_members_as_percent_of_their_mean_size": null}}}, {"quantity": "the threshold at 0 K of dissociative ionisation, in eV", "methods_and_checks": ["A threshold is the least energy that an electron has to bring for the parts at rest, with no barrier or resonance calculated, and a negative one means that the step gives out energy. Single points in PySCF, in a triple-zeta basis with diffuse functions (quadruple zeta for CCSD(T)), on ωB97X-D3(BJ) structures, with a shared spin–orbit shift and, unless the value is vertical, zero-point energy. A member may never have been made. Each ion has the lowest form that any start reached. Other isomers weren't searched for, and may lie lower. The check that follows covers only the members that are marked as within it. On 16 measured thresholds of dissociative ionisation (of halomethanes, three hydrides and three carbonyls), ωB97M-V is off by a mean of 0.25 eV (2.1%), which passes the limit of 3% that was set beforehand, as do its trends."], "members": [{"member": "e⁻ + SbBr → Sb⁺ + Br + 2 e⁻", "note": "One determinant may give only part of the spin–orbit lowering of the free Sb⁺, so thresholds that produce it may be too high.", "ωB97M-V": 11.16, "PBE0-D3(BJ)": 11.45, "r²SCAN-D4": 11.63, "B2GP-PLYP-D3(BJ)": 11.22, "CCSD(T)": 11.18}, {"member": "e⁻ + SbHBr → SbH⁺ + Br + 2 e⁻", "ωB97M-V": 11.14, "PBE0-D3(BJ)": 11.4, "r²SCAN-D4": 11.55, "B2GP-PLYP-D3(BJ)": 11.2, "CCSD(T)": 11.15}, {"member": "e⁻ + SbH2Br → SbH2⁺ + Br + 2 e⁻", "ωB97M-V": 11.23, "PBE0-D3(BJ)": 11.45, "r²SCAN-D4": 11.58, "B2GP-PLYP-D3(BJ)": 11.28, "CCSD(T)": 11.23}], "agreement": {"margin": 0.05, "all methods": {"on_each_member's_sign": {"agree": 3, "disagree": 0}, "on_each_pair's_order": {"agree": 0, "disagree": 0, "too_close_to_tell": 3}}, "PBE0-D3(BJ) against ωB97M-V": {"on_each_member's_sign": {"agree": 3, "disagree": 0}, "on_each_pair's_order": {"agree": 0, "disagree": 0, "too_close_to_tell": 3}, "mean_difference": 0.257, "mean_absolute_difference_as_percent_of_the_mean_size": 2.3, "mean_absolute_difference_in_changes_between_members_as_percent_of_their_mean_size": 77.8}, "r²SCAN-D4 against ωB97M-V": {"on_each_member's_sign": {"agree": 3, "disagree": 0}, "on_each_pair's_order": {"agree": 0, "disagree": 0, "too_close_to_tell": 3}, "mean_difference": 0.41, "mean_absolute_difference_as_percent_of_the_mean_size": 3.7, "mean_absolute_difference_in_changes_between_members_as_percent_of_their_mean_size": 133.3}, "B2GP-PLYP-D3(BJ) against ωB97M-V": {"on_each_member's_sign": {"agree": 3, "disagree": 0}, "on_each_pair's_order": {"agree": 2, "disagree": 0, "too_close_to_tell": 1}, "mean_difference": 0.0567, "mean_absolute_difference_as_percent_of_the_mean_size": 0.5, "mean_absolute_difference_in_changes_between_members_as_percent_of_their_mean_size": 11.1}, "CCSD(T) against ωB97M-V": {"on_each_member's_sign": {"agree": 3, "disagree": 0}, "on_each_pair's_order": {"agree": 1, "disagree": 0, "too_close_to_tell": 2}, "mean_difference": 0.01, "mean_absolute_difference_as_percent_of_the_mean_size": 0.1, "mean_absolute_difference_in_changes_between_members_as_percent_of_their_mean_size": 22.2}}}, {"quantity": "the threshold at 0 K of dissociative attachment, with the electron on what remains, in eV", "methods_and_checks": ["A threshold is the least energy that an electron has to bring for the parts at rest, with no barrier or resonance calculated, and a negative one means that the step gives out energy. Single points in PySCF, in a triple-zeta basis with diffuse functions (quadruple zeta for CCSD(T)), on ωB97X-D3(BJ) structures, with a shared spin–orbit shift and, unless the value is vertical, zero-point energy. A member may never have been made. Each ion has the lowest form that any start reached. Other isomers weren't searched for, and may lie lower. Thresholds of attachment aren't checked against measurements."], "members": [{"member": "e⁻ + SbBr → Sb⁻ + Br", "ωB97M-V": 1.51, "PBE0-D3(BJ)": 1.66, "r²SCAN-D4": 1.68, "B2GP-PLYP-D3(BJ)": 1.64, "CCSD(T)": 1.49}, {"member": "e⁻ + SbHBr → SbH⁻ + Br", "ωB97M-V": 1.31, "PBE0-D3(BJ)": 1.45, "r²SCAN-D4": 1.47, "B2GP-PLYP-D3(BJ)": 1.44, "CCSD(T)": 1.31}, {"member": "e⁻ + SbH2Br → SbH2⁻ + Br", "ωB97M-V": 1.28, "PBE0-D3(BJ)": 1.42, "r²SCAN-D4": 1.43, "B2GP-PLYP-D3(BJ)": 1.42, "CCSD(T)": 1.3}], "agreement": {"margin": 0.05, "all methods": {"on_each_member's_sign": {"agree": 3, "disagree": 0}, "on_each_pair's_order": {"agree": 2, "disagree": 0, "too_close_to_tell": 1}}, "PBE0-D3(BJ) against ωB97M-V": {"on_each_member's_sign": {"agree": 3, "disagree": 0}, "on_each_pair's_order": {"agree": 2, "disagree": 0, "too_close_to_tell": 1}, "mean_difference": 0.143, "mean_absolute_difference_as_percent_of_the_mean_size": 10.5, "mean_absolute_difference_in_changes_between_members_as_percent_of_their_mean_size": 4.3}, "r²SCAN-D4 against ωB97M-V": {"on_each_member's_sign": {"agree": 3, "disagree": 0}, "on_each_pair's_order": {"agree": 2, "disagree": 0, "too_close_to_tell": 1}, "mean_difference": 0.16, "mean_absolute_difference_as_percent_of_the_mean_size": 11.7, "mean_absolute_difference_in_changes_between_members_as_percent_of_their_mean_size": 8.7}, "B2GP-PLYP-D3(BJ) against ωB97M-V": {"on_each_member's_sign": {"agree": 3, "disagree": 0}, "on_each_pair's_order": {"agree": 2, "disagree": 0, "too_close_to_tell": 1}, "mean_difference": 0.133, "mean_absolute_difference_as_percent_of_the_mean_size": 9.8, "mean_absolute_difference_in_changes_between_members_as_percent_of_their_mean_size": 4.3}, "CCSD(T) against ωB97M-V": {"on_each_member's_sign": {"agree": 3, "disagree": 0}, "on_each_pair's_order": {"agree": 2, "disagree": 0, "too_close_to_tell": 1}, "mean_difference": 0.0, "mean_absolute_difference_as_percent_of_the_mean_size": 1.0, "mean_absolute_difference_in_changes_between_members_as_percent_of_their_mean_size": 17.4}}}]}